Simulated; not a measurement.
{"formula": "Ca5SeS4", "space_group": "C2/m", "property": "band gap", "method": {"name": "HSE06, without phonons or spin–orbit coupling, but for the values that name the coupling", "program": "dft", "known_error": "In our tests on 150 semiconductors to which it gave 1 to 4 eV, HSE06 missed the measured gap by 0.3 eV on average, and was up to about 1 eV too narrow in ionic ones."}, "notes": ["Coordinates of k are in the reciprocal axes of the conventional cell."], "values": {"band_gap_eV": 3.23, "gap_type": "indirect", "valence_top_at": "Γ", "conduction_bottom_at": "zone-boundary point k = (0.5, 0.5, 0)", "least_direct_gap_eV": 3.7, "least_direct_gap_at": "zone-boundary point k = (1, 0, 0)", "band_gap_with_spin_orbit_eV": 3.18}, "structure": {"cell": {"a": 13.471, "b": 4.06, "c": 9.952, "beta": 119.5}, "sites": [["Ca", "2a", 0, 0, 0], ["Ca", "4i", 0.2022, 0, 0.805], ["Ca", "4i", 0.3968, 0, 0.6038], ["Se", "2c", 0, 0, 0.5], ["S", "4i", 0.2004, 0, 0.298], ["S", "4i", 0.4006, 0, 0.0993]], "relaxed_in": "r²SCAN", "starting_structure": "a calculated one from the Alexandria database"}, "ground_state": {"method": "r²SCAN", "program": "dft", "energy_above_hull_meV_per_atom": 6, "band_gap_eV": 2.66, "magnetic_order": "none"}, "notes_on_the_results": {"notes": ["The gap with spin–orbit coupling is HSE06's, less the 0.05 eV that the coupling takes from the gap in r²SCAN on this structure."]}, "run_times": {"this_property": ["HSE06 single point with band energies (10 atoms, 54 k-points, bands at 3 k-points): 35 s on 16 vCPUs (AMD EPYC).", "r²SCAN+SOC single point with band energies (10 atoms, 48 k-points, with a search for the band edges over many further k-points): 15 s on 16 vCPUs (AMD EPYC).", "Together these used 13 vCPU-minutes.", "Of these, the runs added for a study of the band edges with spin–orbit coupling (methods run: r²SCAN+SOC) used 4.0 vCPU-minutes.", "A calculation may also rest on runs that weren't added for it."]}}